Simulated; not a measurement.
{"series": "Re on Zn's site in different crystals", "what_changes": "the host, in order of its band gap", "about": "These values are gathered from the members' own records, and the series may have further members that aren't given here. A pair of members is compared in the methods that have both. The methods disagree on it if two put it in opposite orders, each by more than any stated margin, and it's otherwise too close to tell if one is within that margin. Signs are counted likewise. A percentage is null where the mean size is within the margin. Agreement between methods doesn't show that they're right.", "quantities": [{"quantity": "the donor level, at which it stops being positive, in eV below the conduction-band bottom", "methods_and_checks": ["Each member is one guest atom in a supercell at one k-point, corrected for the cell's size, and usually by a larger cell in r²SCAN, which in narrow gaps has four. With VASP its structures were searched for in PBEsol and relaxed in r²SCAN, with rVV10 where that is named. The hybrids HSE06 and DD-RSH-CAM, in our DFT code, start mainly from those and from each other's, and r²SCAN's levels are set against HSE06's band edges, so the three aren't independent. Spin–orbit coupling is left out. Where an element has several sites, members may be on different ones. A value that isn't settled is left out, and the members' own records have further doubts. On 104 measured levels r²SCAN was 14% of the gap off on average, which passed our mark. It missed on 3d metals on a site and in Ge. On 105 measured levels HSE06 was 13% of the gap off on average, which passed our mark. It missed on 3d metals on a site, on interstitials and in Ge. On 98 measured levels DD-RSH-CAM was 16% of the gap off on average, which passed our mark. It missed on 3d metals on a site, on interstitials, in Ge, on single acceptors, on interstitial hydrogen and on 3d metals. The tests of the method as it's run here weren't blind: the calculation, and our rules for which values count, were refined after results on those cases had been seen, though nothing was fitted to them. In earlier blind tests against measurement, all three passed our mark on hydrogen and missed it on single donors, and r²SCAN passed it on 3d metals and missed it on single acceptors. A level in the gap is never negative, so the tally of signs says nothing here."], "members": [{"member": "ZnO (P6_3mc)", "note": "None is counted, though there may be one, in r²SCAN. It isn't settled in HSE06 and DD-RSH-CAM."}, {"member": "ZnInGaO4 (R3m)", "note": "None is counted, though there may be one, in r²SCAN. It isn't settled in HSE06 and DD-RSH-CAM. At a charge of +5 the larger supercell gave no usable energy for its lowest state."}, {"member": "ZnTe (F-43m)", "r²SCAN+rVV10": 1.16, "HSE06": 1.36, "DD-RSH-CAM": 1.97}, {"member": "ZnSe (F-43m)", "r²SCAN": 0.75, "HSE06": 0.94, "DD-RSH-CAM": 1.62}, {"member": "MgZn7Se8 (F-43m)", "r²SCAN": 0.82, "HSE06": 1.02, "DD-RSH-CAM": 1.75}, {"member": "Zn2SnO4 (P4_122)", "note": "None is counted, though there may be one, in r²SCAN. It isn't settled in HSE06 and DD-RSH-CAM."}, {"member": "MgZn3Se4 (P-43m)", "note": "It rests on a trapped carrier's orbital in r²SCAN.", "r²SCAN": 0.74, "HSE06": 1.26, "DD-RSH-CAM": 1.88}, {"member": "Zn4SeS3 (P-43m)", "r²SCAN": 1.02, "HSE06": 1.18, "DD-RSH-CAM": 1.77}, {"member": "MgZnSe2 (P-4m2)", "note": "It rests on a trapped carrier's orbital in r²SCAN+rVV10.", "r²SCAN+rVV10": 0.98, "HSE06": 1.53, "DD-RSH-CAM": 2.26}, {"member": "MgZnO2 (Pmc2_1)", "r²SCAN": 0.72, "HSE06": 0.52, "DD-RSH-CAM": 0.99}, {"member": "ZnS (F-43m)", "r²SCAN": 1.05, "HSE06": 1.13, "DD-RSH-CAM": 1.74}], "agreement": {"margin": 0.05, "all methods": {"on_each_member's_sign": {"agree": 8, "disagree": 0}, "on_each_pair's_order": {"agree": 18, "disagree": 4, "too_close_to_tell": 6}}, "DD-RSH-CAM against HSE06": {"on_each_member's_sign": {"agree": 8, "disagree": 0}, "on_each_pair's_order": {"agree": 25, "disagree": 0, "too_close_to_tell": 3}, "mean_difference": 0.63, "mean_absolute_difference_as_percent_of_the_mean_size": 56.4, "mean_absolute_difference_in_changes_between_members_as_percent_of_their_mean_size": 27.6}, "r²SCAN against HSE06": {"on_each_member's_sign": {"agree": 6, "disagree": 0}, "on_each_pair's_order": {"agree": 8, "disagree": 3, "too_close_to_tell": 4}, "mean_difference": -0.158, "mean_absolute_difference_as_percent_of_the_mean_size": 22.3, "mean_absolute_difference_in_changes_between_members_as_percent_of_their_mean_size": 88.1}, "r²SCAN+rVV10 against HSE06": {"on_each_member's_sign": {"agree": 2, "disagree": 0}, "on_each_pair's_order": {"agree": 0, "disagree": 1}, "mean_difference": -0.375, "mean_absolute_difference_as_percent_of_the_mean_size": 26.0, "mean_absolute_difference_in_changes_between_members_as_percent_of_their_mean_size": 205.9}}}, {"quantity": "the acceptor level, at which it turns negative, in eV above the valence-band top", "methods_and_checks": ["Each member is one guest atom in a supercell at one k-point, corrected for the cell's size, and usually by a larger cell in r²SCAN, which in narrow gaps has four. With VASP its structures were searched for in PBEsol and relaxed in r²SCAN, with rVV10 where that is named. The hybrids HSE06 and DD-RSH-CAM, in our DFT code, start mainly from those and from each other's, and r²SCAN's levels are set against HSE06's band edges, so the three aren't independent. Spin–orbit coupling is left out. Where an element has several sites, members may be on different ones. A value that isn't settled is left out, and the members' own records have further doubts. On 104 measured levels r²SCAN was 14% of the gap off on average, which passed our mark. It missed on 3d metals on a site and in Ge. On 105 measured levels HSE06 was 13% of the gap off on average, which passed our mark. It missed on 3d metals on a site, on interstitials and in Ge. On 98 measured levels DD-RSH-CAM was 16% of the gap off on average, which passed our mark. It missed on 3d metals on a site, on interstitials, in Ge, on single acceptors, on interstitial hydrogen and on 3d metals. The tests of the method as it's run here weren't blind: the calculation, and our rules for which values count, were refined after results on those cases had been seen, though nothing was fitted to them. In earlier blind tests against measurement, all three passed our mark on hydrogen and missed it on single donors, and r²SCAN passed it on 3d metals and missed it on single acceptors. A level in the gap is never negative, so the tally of signs says nothing here."], "members": [{"member": "ZnO (P6_3mc)", "note": "None is counted, though there may be one, in r²SCAN. It isn't settled in HSE06 and DD-RSH-CAM."}, {"member": "ZnInGaO4 (R3m)", "note": "None is counted, though there may be one, in r²SCAN. It isn't settled in HSE06 and DD-RSH-CAM. At a charge of +5 the larger supercell gave no usable energy for its lowest state."}, {"member": "ZnTe (F-43m)", "r²SCAN+rVV10": 1.85, "HSE06": 1.98, "DD-RSH-CAM": 2.33}, {"member": "ZnSe (F-43m)", "note": "None was found in each method."}, {"member": "MgZn7Se8 (F-43m)", "note": "None was found in each method."}, {"member": "Zn2SnO4 (P4_122)", "note": "None is counted, though there may be one, in each method."}, {"member": "MgZn3Se4 (P-43m)", "note": "None was found in HSE06 and DD-RSH-CAM. It isn't settled in r²SCAN."}, {"member": "Zn4SeS3 (P-43m)", "r²SCAN": 2.83, "HSE06": 2.99, "DD-RSH-CAM": 3.53}, {"member": "MgZnSe2 (P-4m2)", "note": "None was found in HSE06 and DD-RSH-CAM. It isn't settled in r²SCAN+rVV10."}, {"member": "MgZnO2 (Pmc2_1)", "note": "None was found in r²SCAN and HSE06.", "DD-RSH-CAM": 5.63}, {"member": "ZnS (F-43m)", "r²SCAN": 3.24, "HSE06": 3.32, "DD-RSH-CAM": 3.96}], "agreement": {"margin": 0.05, "all methods": {"on_each_member's_sign": {"agree": 3, "disagree": 0}, "on_each_pair's_order": {"agree": 3, "disagree": 0}}, "HSE06 against DD-RSH-CAM": {"on_each_member's_sign": {"agree": 3, "disagree": 0}, "on_each_pair's_order": {"agree": 3, "disagree": 0}, "mean_difference": -0.51, "mean_absolute_difference_as_percent_of_the_mean_size": 15.6, "mean_absolute_difference_in_changes_between_members_as_percent_of_their_mean_size": 17.8}, "r²SCAN against DD-RSH-CAM": {"on_each_member's_sign": {"agree": 2, "disagree": 0}, "on_each_pair's_order": {"agree": 1, "disagree": 0}, "mean_difference": -0.71, "mean_absolute_difference_as_percent_of_the_mean_size": 19.0, "mean_absolute_difference_in_changes_between_members_as_percent_of_their_mean_size": 4.7}}}, {"quantity": "formation energy from the elements at 0 K, with the Fermi level in mid-gap, in eV", "methods_and_checks": ["The guest comes from its element at 0 K, and any atom that it replaces returns to its own, so no compound limits their chemical potentials. The Fermi level is in the middle of HSE06's gap, and each method has its own lowest charge there. The elements have r²SCAN's structures and magnetic orders in each method, but for weak moments and moves worth under 0.05 eV, and any change that r²SCAN found in a larger supercell is added in each. Unless it's noted otherwise, the r²SCAN and rev-vdW-DF2 values are VASP's, shifted by our DFT code's difference from it on single points in r²SCAN. The HSE06 value comes from the same code and supercells as its levels, with no dispersion forces. The rev-vdW-DF2 value comes from single points in VASP on r²SCAN's structures and spins, at each charge within 0.5 eV of the lowest in r²SCAN. HSE06's and rev-vdW-DF2's formation energies haven't been checked against measurements."], "members": [{"member": "ZnO (P6_3mc)", "note": "The shift of VASP's values is 0.52 eV downwards.", "r²SCAN": 1.5, "rev-vdW-DF2": 1.64}, {"member": "ZnInGaO4 (R3m)", "note": "The shift of VASP's values is 0.51 eV downwards. At a charge of +5 the larger supercell gave no usable energy for its lowest state.", "r²SCAN": -0.24, "rev-vdW-DF2": -0.05}, {"member": "ZnTe (F-43m)", "note": "The charge in mid-gap is 0 in r²SCAN+rVV10, 0 in HSE06, +1 in rev-vdW-DF2. HSE06's value rests on elemental Re, and a hybrid is poorly suited to a metal with partly filled d bands.", "r²SCAN+rVV10": 4.65, "HSE06": 4.42, "rev-vdW-DF2": 4.63}, {"member": "ZnSe (F-43m)", "note": "HSE06's value rests on elemental Re, and a hybrid is poorly suited to a metal with partly filled d bands.", "r²SCAN": 4.34, "HSE06": 4.28, "rev-vdW-DF2": 4.38}, {"member": "MgZn7Se8 (F-43m)", "note": "HSE06's value rests on elemental Re, and a hybrid is poorly suited to a metal with partly filled d bands.", "r²SCAN": 4.33, "HSE06": 4.28, "rev-vdW-DF2": 4.42}, {"member": "Zn2SnO4 (P4_122)", "note": "The shift of VASP's values is 0.31 eV downwards.", "r²SCAN": 0.05, "rev-vdW-DF2": 0.4}, {"member": "MgZn3Se4 (P-43m)", "note": "HSE06's value rests on elemental Re, and a hybrid is poorly suited to a metal with partly filled d bands.", "r²SCAN": 4.47, "HSE06": 4.37, "rev-vdW-DF2": 4.55}, {"member": "Zn4SeS3 (P-43m)", "note": "HSE06's value rests on elemental Re, and a hybrid is poorly suited to a metal with partly filled d bands.", "r²SCAN": 4.22, "HSE06": 4.16, "rev-vdW-DF2": 4.3}, {"member": "MgZnSe2 (P-4m2)", "note": "The charge in mid-gap is +1 in r²SCAN+rVV10, 0 in HSE06, +1 in rev-vdW-DF2. HSE06's value rests on elemental Re, and a hybrid is poorly suited to a metal with partly filled d bands.", "r²SCAN+rVV10": 4.75, "HSE06": 4.47, "rev-vdW-DF2": 4.75}, {"member": "MgZnO2 (Pmc2_1)", "note": "HSE06's value rests on elemental Re, and a hybrid is poorly suited to a metal with partly filled d bands. The shift of VASP's values is 0.51 eV downwards.", "r²SCAN": 2.49, "HSE06": 2.47, "rev-vdW-DF2": 2.64}, {"member": "ZnS (F-43m)", "note": "HSE06's value rests on elemental Re, and a hybrid is poorly suited to a metal with partly filled d bands.", "r²SCAN": 4.17, "HSE06": 4.13, "rev-vdW-DF2": 4.23}], "agreement": {"margin": 0.1, "all methods": {"on_each_member's_sign": {"agree": 9, "disagree": 0, "too_close_to_tell": 2}, "on_each_pair's_order": {"agree": 41, "disagree": 0, "too_close_to_tell": 8}}, "r²SCAN against rev-vdW-DF2": {"on_each_member's_sign": {"agree": 7, "disagree": 0, "too_close_to_tell": 2}, "on_each_pair's_order": {"agree": 33, "disagree": 0, "too_close_to_tell": 3}, "mean_difference": -0.131, "mean_absolute_difference_as_percent_of_the_mean_size": 4.4, "mean_absolute_difference_in_changes_between_members_as_percent_of_their_mean_size": 4.9}, "HSE06 against rev-vdW-DF2": {"on_each_member's_sign": {"agree": 8, "disagree": 0}, "on_each_pair's_order": {"agree": 20, "disagree": 0, "too_close_to_tell": 8}, "mean_difference": -0.165, "mean_absolute_difference_as_percent_of_the_mean_size": 3.9, "mean_absolute_difference_in_changes_between_members_as_percent_of_their_mean_size": 11.2}, "r²SCAN+rVV10 against rev-vdW-DF2": {"on_each_member's_sign": {"agree": 2, "disagree": 0}, "on_each_pair's_order": {"agree": 0, "disagree": 0, "too_close_to_tell": 1}, "mean_difference": 0.01, "mean_absolute_difference_as_percent_of_the_mean_size": 0.2, "mean_absolute_difference_in_changes_between_members_as_percent_of_their_mean_size": 16.7}}}]}